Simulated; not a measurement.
{"formula": "BaLaNiTe3", "space_group": "Cmcm", "property": "Bader charges", "method": {"name": "r²SCAN+rVV10, with Bader's analysis of the density", "program": "our DFT code", "known_error": "In our tests on over 100 crystals, our DFT code's and VASP's mean charges of an element differed by 0.01 e in the median, and by about 0.3 e at most, in perchlorates, where our DFT code's match a calculation with all the electrons."}, "notes": ["A Bader charge is not an oxidation state: in a salt it's usually smaller, and in an alloy it also counts how the atoms share the space.", "Our own script averages the atoms' charges, and gives any maximum of the density on a bond between two like atoms of a non-metal or metalloid to those atoms.", "The values leave out spin–orbit coupling.", "The remaining notes are on the crystal's structure and ground state.", "The ground state's band edges weren't searched for again with spin–orbit coupling, so its gap with that may be too wide. The ground state's two gaps alone don't show whether spin–orbit coupling has inverted the bands.", "r²SCAN's large moments can open a gap in a chalcogenide or pnictide of Fe, Co or Ni that is really a metal, as FeSe is, though a real gap may also be over twice as wide.", "r²SCAN+rVV10 can choose the wrong magnetic order, or give one to a crystal that really has none."], "values": {"mean_charges_e": {"Ba": 1.41, "La": 1.7, "Ni": 0.16, "Te": -1.09}, "mean_basin_volumes_Å3": {"Ba": 28.7, "La": 22.9, "Ni": 16.9, "Te": 42.7}}, "structure": {"cell": {"a": 4.559, "b": 14.32, "c": 12.037}, "sites": [["Ba", "4c", 0, 0.2546, 0.25], ["La", "4a", 0, 0, 0], ["Ni", "4c", 0, 0.5352, 0.25], ["Te", "4c", 0, 0.9389, 0.25], ["Te", "8f", 0, 0.3564, 0.5732]], "relaxed_in": "r²SCAN+rVV10", "starting_structure": "a calculated one from the Alexandria database"}, "ground_state": {"method": "r²SCAN+rVV10", "program": "our DFT code", "energy_above_hull_meV_per_atom": 105, "magnetic_order": "antiferromagnetic"}, "run_times": {"this_property": ["Our DFT code, r²SCAN+rVV10 single point with Bader charges (24 atoms, 160 k-points, spin-polarised): 10 min on 16 vCPUs (Intel Xeon)."]}}